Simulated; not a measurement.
{"formula": "Sc4SnO", "space_group": "C2/c", "property": "plasma frequency and Fermi velocity", "method": {"name": "r²SCAN", "program": "The DFT code and BoltzTraP2 26.3.1", "known_error": "In our tests on 28 metals, its plasma frequencies missed the measured ones by 13% in the median and were mostly too high, most of all in the magnets Fe and FeSn, at 1.7 and 2.6 times the measured."}, "notes": ["BoltzTraP2 interpolated the bands from 5457 irreducible k-points. The sums over the Fermi surface are at 300 K, without spin–orbit coupling. The plasma frequency is Drude's, unscreened. All electrons are taken to have one mean free path λ, which isn't calculated. Correlations that make electrons heavier are left out."], "values": {"plasma_frequency_eV": 1.07, "rms_fermi_velocity_1e5_m_per_s": 1.62, "resistivity_times_mean_free_path_1e-16_ohm_m2": 76.5, "lowest_plasma_frequency_eV": 0.83, "highest_plasma_frequency_eV": 1.37, "resistivity_times_mean_free_path_along_best_axis_1e-16_ohm_m2": 50.2, "resistivity_times_mean_free_path_along_worst_axis_1e-16_ohm_m2": 116}, "structure": {"cell": {"a": 14.094, "b": 5.305, "c": 6.479, "beta": 106.29}, "sites": [["Sc", "8f", 0.1058, 0.0536, 0.9286], ["Sc", "8f", 0.1986, 0.4549, 0.688], ["Sn", "4e", 0, 0.4292, 0.25], ["O", "4c", 0.25, 0.25, 0]], "relaxed_in": "r²SCAN", "starting_structure": "a calculated one from the Alexandria database"}, "ground_state": {"method": "r²SCAN", "program": "dft", "energy_above_hull_meV_per_atom": 111, "magnetic_order": "none"}, "notes_on_the_results": {"notes": ["The plasma frequency is 1.37 eV at 7° from the normal to the ab plane, 0.93 at 7° from a and 0.83 along b, with a root mean square of 1.07. On their own k-mesh, these sums have 0.32 states per eV and atom at the Fermi level.", "The resistivity times λ is 50.2 × 10⁻¹⁶ Ω m² at 5° from the normal to the ab plane, 93.7 at 5° from a and 116 along b, with a harmonic mean of 76.5."]}, "run_times": {"this_property": ["r²SCAN single point with band energies, 11 runs (12 atoms, 200 k-points): from 13 s (bands at 95 k-points) to 82 s (bands at 1,963 k-points) on 16 vCPUs (AMD EPYC), summing to 6.7 min.", "BoltzTraP2, band interpolation and Boltzmann transport, 4 runs (12 atoms, 7 bands): from 3 s (95 irreducible k-points) to 16 s (1,963 irreducible k-points) on 4 vCPUs (AMD EPYC), summing to 27 s.", "BoltzTraP2, band interpolation and Boltzmann transport (12 atoms, 7 bands, 5,457 irreducible k-points): 70 s on 32 vCPUs (Intel Xeon).", "Together these used 2.4 vCPU-hours."]}}